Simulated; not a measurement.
{"formula": "SrCoO3", "space_group": "R-3m", "property": "electric field gradients and quadrupole couplings", "method": {"name": "r²SCAN+U (U = 2.3 eV on Co)", "program": "dft", "known_error": "In our tests on 74 crystals, none a known magnet or with a U, 83 quadrupole couplings lay typically 10% from the measured ones, but small ones can be far off, and in four salts with nearly degenerate d orbitals Fe's Mössbauer splittings were mostly 1.6 to 3 times too large."}, "notes": ["The gradients are for atoms at rest. Vzz is the tensor's principal value of largest size. A coupling is the size of eQVzz/h, for the isotope's tabulated quadrupole moment Q (Stone, IAEA, INDC(NDS)-0833, 2021).", "The gradients are those of the magnetic state, whose order, uneven filling of the orbitals or slight distortion can give a site a gradient or an asymmetry that the structure's symmetry forbids. Where it makes a site's atoms differ, the largest is given. An NQR line leaves out the hyperfine field of that order, which would split it.", "The remaining notes are on the crystal's structure and ground state.", "A real form can lie above another if it is made at high pressure or temperature. DFT can also misrank two forms, as r²SCAN puts rutile above anatase, and hcp Co above bcc.", "r²SCAN+U can choose the wrong magnetic order, or give one to a crystal that really has none.", "With a U, an order of the d orbitals can distort a crystal far more than it really does."], "caution": "Some of these results are doubtful; see the notes after them.", "values": {"sites": {"Sr": {"Vzz_1e21_V_per_m2": -1.57, "asymmetry": 0.0, "isotope": "87Sr", "quadrupole_coupling_size_MHz": 11.6, "highest_NQR_line_MHz": 1.93}, "Co": {"Vzz_1e21_V_per_m2": -17.0, "asymmetry": 0.0, "isotope": "59Co", "quadrupole_coupling_size_MHz": 172, "highest_NQR_line_MHz": 36.9}, "O": {"Vzz_1e21_V_per_m2": 14.0, "asymmetry": 0.23, "Vzz_axis": "towards a neighbouring Co", "isotope": "17O", "quadrupole_coupling_size_MHz": 8.64, "highest_NQR_line_MHz": 2.57}}}, "structure": {"cell": {"a": 5.436, "c": 6.576}, "sites": [["Sr", "3a", 0, 0, 0], ["Co", "3b", 0, 0, 0.5], ["O", "9e", 0.5, 0, 0]], "relaxed_in": "r²SCAN+U (U = 2.3 eV on Co)", "starting_structure": "a measured one from the Crystallography Open Database"}, "ground_state": {"method": "r²SCAN+U", "program": "dft", "energy_above_hull_meV_per_atom": 86, "magnetic_order": "ferromagnetic", "kind_of_order_is_decided_in_this_method": false}, "notes_on_the_results": {"notes": ["By Löwdin's projections, O's p orbital along the axis of Vzz holds 1.46 electrons, and the two across it 1.75 each on average. These counts move charge from anions to cations, so they compare only between sites with like neighbours, and to about 0.03 electron. In our tests such counts followed large changes of a gradient, but not always those of about 10%.", "At Sr and Co, a coarser mesh of k-points may change the gradient by up to a quarter, or by 0.04 × 10²¹ V/m² where it is small.", "The remaining notes are on the crystal's structure and ground state.", "The crystal's structure is within 0.1 Å of space group Pm-3m.", "The crystal's relaxation began in space group Pm-3m with 5 atoms in the primitive cell, and didn't keep that symmetry.", "Another structure of this formula, one built by analogy with a form of BaSr₃Co₄O₁₂, in space group Pnma, lies 83 meV per atom below the crystal.", "The magnetic order is undecided, since the lowest states are too close to rank with confidence.", "The Co ions lie on a symmetry axis and, by a rough count from the net moment, may have their d level partly filled, and no run started from a Jahn–Teller distortion that alternates from ion to ion. So r²SCAN+U could have missed a gap that needs such a distortion, or an order of the orbitals or charges.", "The electrons with a U may settle in several states, and this is the lowest that a search found in this cell.", "The crystal comes out as a metal with its U, which suits insulators: a U favours moments, and an order of charges or orbitals that would open a gap can be missed."]}, "run_times": {"this_property": ["r²SCAN+U single point with electric field gradients, 2 runs (5 atoms, spin-polarised): 14 s (3,456 k-points) and 22 s (6,750 k-points) on 16 vCPUs (AMD EPYC).", "r²SCAN+U single point (5 atoms, 2,048 k-points, spin-polarised): 66 s on 4 vCPUs (Intel Xeon).", "Together these used 14 vCPU-minutes."]}}